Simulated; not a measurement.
{"formula": "LiVO3", "space_group": "C2/c", "property": "Seebeck coefficient against doping and temperature", "of": {"carriers": "holes"}, "method": {"name": "Boltzmann equation at a constant relaxation time, on HSE06's bands with spin–orbit coupling, as our own script fitted them to its levels and r²SCAN's", "program": "The DFT code and BoltzTraP2 26.3.1", "known_error": "In our only tests with gaps over 1 eV in r²SCAN, on three oxides and TiCoSb, whose gaps reach 2.2 eV, it fell short of all 14 measured coefficients, typically by a third."}, "notes": ["BoltzTraP2 interpolated the bands from 146 k-points that symmetry leaves distinct, and misses further points near the edges by about 4 meV.", "Each mass is that of one parabolic band with as many holes and the same conductivity or Seebeck coefficient.", "The values without an axis are for grains of all orientations side by side. In so low a symmetry the axes are the conductivity's principal ones, which are found anew at each doping and temperature.", "While one sign of carrier conducts, the coefficient depends on how the relaxation time changes with energy, and not on its length. The second set of values has scattering in proportion to the density of states, which in doped crystals missed measurements by more, nearly always falling short, and sometimes had the wrong sign.", "Doping only moves the Fermi level in the static crystal's bands, which is crude at 10²¹ per cm³. Phonon drag and polarons are left out, and whether the crystal can be so doped or so heated isn't calculated.", "The remaining notes are on the crystal's structure and ground state.", "In a chromate or an alkali metal's vanadate, the gap in r²SCAN can be too wide, as four were by 15 to 23% in our tests."], "caution": "Some of these results are doubtful; see the notes after them.", "structure": {"cell": {"a": 10.228, "b": 8.348, "c": 5.838, "beta": 111.24}, "sites": [["Li", "4e", 0, 0.0794, 0.25], ["Li", "4e", 0, 0.7214, 0.25], ["V", "8f", 0.2149, 0.4047, 0.2357], ["O", "8f", 0.1119, 0.1116, 0.6635], ["O", "8f", 0.1475, 0.4707, 0.9224], ["O", "8f", 0.1478, 0.2266, 0.221]], "relaxed_in": "r²SCAN", "starting_structure": "a calculated one from the Materials Project"}, "values": {"net_doping_per_cm3": [1e+18, 1e+19, 1e+20, 1e+21], "seebeck_coefficient_microvolt_per_K": {"300 K": [768, 570, 372, 181], "600 K": [830, 631, 433, 235], "900 K": [861, 663, 464, 266]}, "seebeck_coefficient_with_scattering_by_density_of_states_microvolt_per_K": {"300 K": [720, 522, 324, 134], "600 K": [794, 596, 398, 203], "900 K": [837, 638, 440, 244]}, "seebeck_coefficient_by_axis_microvolt_per_K": {"best conducting": {"300 K": [752, 553, 355, 162], "600 K": [814, 616, 418, 220], "900 K": [850, 651, 453, 255]}, "second": {"300 K": [799, 601, 403, 211], "600 K": [845, 647, 448, 248], "900 K": [862, 663, 464, 264]}, "third": {"300 K": [760, 562, 365, 178], "600 K": [842, 644, 446, 251], "900 K": [902, 704, 506, 311]}}, "conductivity_over_relaxation_time_1e18_per_ohm_m_s": {"300 K": [0.0049, 0.049, 0.49, 4.8], "600 K": [0.0039, 0.039, 0.39, 3.7], "900 K": [0.0031, 0.031, 0.31, 3.0]}, "conductivity_over_relaxation_time_by_axis_1e18_per_ohm_m_s": {"best conducting": {"300 K": [0.0083, 0.083, 0.82, 7.6], "600 K": [0.0057, 0.057, 0.57, 5.3], "900 K": [0.0042, 0.042, 0.42, 4.0]}, "second": {"300 K": [0.0048, 0.048, 0.48, 5.2], "600 K": [0.0047, 0.047, 0.47, 4.6], "900 K": [0.0038, 0.038, 0.38, 3.7]}, "third": {"300 K": [0.0017, 0.017, 0.16, 1.6], "600 K": [0.0013, 0.013, 0.13, 1.3], "900 K": [0.0012, 0.012, 0.12, 1.1]}}, "fermi_level_below_the_valence_band_top_eV": {"300 K": [-0.17, -0.11, -0.05, 0.02], "600 K": [-0.39, -0.28, -0.16, -0.03], "900 K": [-0.64, -0.46, -0.28, -0.1]}, "conductivity_mass_in_electron_masses": {"300 K": [5.7, 5.7, 5.7, 5.9], "600 K": [7.2, 7.2, 7.2, 7.5], "900 K": [9.1, 9.2, 9.2, 9.5]}, "seebeck_mass_in_electron_masses": {"300 K": [8.4, 8.4, 8.4, 8.1], "600 K": [6.8, 6.8, 6.7, 6.5], "900 K": [5.7, 5.8, 5.7, 5.6]}, "highest_power_factor_over_relaxation_time_1e10_W_per_m_K2_s": {"300 K": 16, "600 K": 21, "900 K": 21}, "doping_at_that_power_factor_per_cm3": {"300 K": 1e+21, "600 K": 1e+21, "900 K": 1e+21}, "seebeck_coefficient_at_that_power_factor_microvolt_per_K": {"300 K": 181, "600 K": 235, "900 K": 266}, "gap_of_these_bands_eV": 4.64}, "ground_state": {"method": "r²SCAN", "program": "dft", "energy_above_hull_meV_per_atom": 0, "magnetic_order": "none"}, "notes_on_the_results": {"notes": ["The holes are so heavy that they may hop rather than move in bands, which the calculation assumes.", "The bands are r²SCAN's, corrected by a fit to HSE06's own levels at 38 k-points. Near the edges the fit misses a point that is left out of it by about 4 meV, on average.", "The bands have a gap of 4.64 eV, against a gap of 3.42 eV in r²SCAN with spin–orbit coupling.", "Within 0.3 eV of their top, the valence bands have maxima at Γ (one valley), at a point near k = (0.17, 0, −0.15) (2 valleys, 0.06 eV lower), at a point near k = (0.65, 0.02, −0.62) (2 valleys, 0.22 eV lower) and at a point near k = (0, 0.67, 0) (2 valleys, 0.24 eV lower). Here k is in the reciprocal axes of the conventional cell. Valleys with a barrier of under 15 meV between them count as one.", "The highest power factor is sought among the dopings of 10¹⁷ to 10²¹ per cm³ that give the coefficient the carriers' own sign, and leave the Fermi level within 0.5 eV of the gap. At 300, 600 and 900 K it is still rising at one of those limits."]}, "run_times": {"this_property": ["r²SCAN+SOC single point with band energies, 5 runs (20 atoms, 36 k-points): from 13 s (bands at 8 k-points) to 29 s (bands at 63 k-points) on 16 vCPUs (AMD EPYC), summing to 1.8 min.", "Gaussian-process model of a hybrid's correction to the bands, 3 runs: 1 to 2 s each on 4 vCPUs (Intel Xeon), summing to 5 s.", "HSE06+SOC single point with band energies, 2 runs (20 atoms, 18 k-points, light settings): 1.9 min (bands at 12 k-points) and 2.1 min (bands at 18 k-points) on 16 vCPUs (AMD EPYC).", "BoltzTraP2, band interpolation and Boltzmann transport (20 atoms, 19 bands, 146 irreducible k-points): 6 s on 4 vCPUs (Intel Xeon).", "BoltzTraP2, band interpolation and search for valleys (20 atoms, 19 bands, 146 irreducible k-points): 2 s on 4 vCPUs (Intel Xeon).", "Together these used 94 vCPU-minutes."]}}